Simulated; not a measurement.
{"formula": "TaVMo", "space_group": "P4/nmm", "property": "Bader charges", "method": {"name": "r²SCAN, with Bader's analysis of the density", "program": "our DFT code", "known_error": "In our tests on over 100 crystals, our DFT code's and VASP's mean charges of an element differed by 0.01 e in the median, and by about 0.3 e at most, in perchlorates, where our DFT code's match a calculation with all the electrons."}, "notes": ["A Bader charge is not an oxidation state: in a salt it's usually smaller, and in an alloy it also counts how the atoms share the space.", "Our own script averages the atoms' charges, and gives any maximum of the density on a bond between two like atoms of a non-metal or metalloid to those atoms.", "Electrons between the atoms, as in an electride, count as an atom's unless the density has a maximum there.", "The values leave out spin–orbit coupling."], "structure": {"origin_choice": 2, "cell": {"a": 3.145, "c": 9.475}, "sites": [["Ta", "2c", 0.25, 0.25, 0.0957], ["V", "2c", 0.25, 0.25, 0.4182], ["Mo", "2c", 0.25, 0.25, 0.7333]], "relaxed_in": "r²SCAN", "starting_structure": "a calculated one from the Alexandria database"}, "values": {"mean_charges_e": {"Ta": 0.27, "V": 0.47, "Mo": -0.73}, "mean_basin_volumes_Å3": {"Ta": 16.4, "V": 12.2, "Mo": 18.2}}, "ground_state": {"method": "r²SCAN", "program": "our DFT code", "energy_above_hull_meV_per_atom": 99, "magnetic_order": "none"}, "run_times": {"this_property": ["Our DFT code, r²SCAN single point with Bader charges (6 atoms, 968 k-points): 16 s on 4 vCPUs (AMD EPYC)."]}}